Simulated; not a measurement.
{"formula": "As2Te3", "space_group": "C2/m", "property": "relaxed structure and ground state", "method": {"name": "OFR2", "program": "VASP 6.6.1", "in_general": "The crystal is relaxed with density functional theory in VASP, a plane-wave PAW code, using OFR2, a meta-GGA functional that takes the density's Laplacian in place of the orbitals' kinetic energy, with spin. DFT starts from a learned potential's guess (PET-MAD or PET-OMat) where that lies near the starting structure, and from the starting structure too where the guess goes far. A few collinear magnetic orders are tried wherever a moment survives, and the relaxation keeps the starting symmetry unless such an order lowers it. All this is at 0 K, for perfectly ordered crystals, without zero-point energy, spin–orbit coupling, a Hubbard U or long-range dispersion forces. VASP gives the energies, forces and stresses, and our own optimiser moves the atoms and the cell, with the stress corrected for the finite cutoff. In our tests 14 of 17 magnets with up to four atoms gave a result, for 4 to 38 core-hours each, and most larger ones hadn't after three hours on 16 CPUs. Its stress missed its energy's slope by enough to move the volumes of elemental H, Mn and Fe by 4 to 5%, and its forces on Zr were noisy by up to 0.08 eV/Å. Two elements that it doesn't take here converged in it to energies that seem too low by over 0.1 eV per atom, and a compound could do the same.", "caveats": ["Spin–orbit coupling, which is left out, may narrow or close this gap. In our tests on 257 tellurides, pooled over methods from PBE and r²SCAN to hybrids and G₀W₀, it took 0.2 eV off the gap in the median, and up to 0.6.", "In our tests this functional took one or more elements, which it isn't run on, to energies that seem too low by over 0.1 eV per atom. A compound could do the same."]}, "structure": {"cell": {"a": 14.463, "b": 4.013, "c": 9.876, "beta": 95.28}, "sites": [["As", "4i", 0.1188, 0, 0.4429], ["As", "4i", 0.2966, 0, 0.8583], ["Te", "4i", 0.127, 0, 0.9664], ["Te", "4i", 0.2804, 0, 0.3376], ["Te", "4i", 0.4653, 0, 0.7119]], "relaxed_in": "OFR2", "starting_structure": "a measured one from the Crystallography Open Database", "before_relaxation": {"space_group": "C2/m", "cell": {"a": 14.337, "b": 4.015, "c": 9.887, "beta": 95.06}, "sites": [["As", "4i", 0.1129, 0, 0.4404], ["As", "4i", 0.299, 0, 0.8592], ["Te", "4i", 0.1253, 0, 0.9637], ["Te", "4i", 0.278, 0, 0.3406], ["Te", "4i", 0.4711, 0, 0.7116]]}}, "values": {"volume_Å3_per_atom": 28.54, "density_g_per_cm3": 6.2, "formation_energy_eV_per_atom": -0.014, "band_gap_eV": 0.48, "least_direct_gap_eV": 0.58, "magnetic_order": "none"}, "measured": ["Measured at 300 K: a = 14.337 Å, b = 4.015 Å, c = 9.887 Å and β = 95.06° (Morin et al., Inorganic Chemistry 54, 9936, 2015; COD 9017478). The relaxed volume is 0.7% larger. In the measured cell, the relaxed fractional coordinates put every atom within 0.09 Å of its measured place."], "notes_on_the_results": {"notes": ["Relaxed As₂Te₃: space group C2/m, 10 atoms in the primitive cell, 28.54 Å³ per atom, 6.20 g/cm³", "Neighbours: As1 has 3 Te (1 at 2.64 and 2 at 2.74 Å). As2 has 6 Te at 2.76 to 2.95 Å. Te1 has 3 As (1 at 2.76 and 2 at 2.81 Å). Te2 has 3 As (1 at 2.64 and 2 at 2.93 Å). Te3 has 3 As (2 at 2.74 and 1 at 2.95 Å).", "The strongest bonds, judged by their lengths, form chains, and the shortest contact between those is As–Te at 3.20 Å.", "DFT ends in this structure both from the starting structure and from a learned potential's guess.", "Formation energy: −0.014 eV per atom, from grey As (space group R-3m) and trigonal Te (space group P3_121).", "Magnetism: no moments survive from a start with parallel spins.", "Band gap (OFR2): 0.48 eV, indirect, from a point near k = (1, 0.18, 0) to the zone-boundary point k = (1, 0, −0.5). The least direct gap is 0.58 eV, at a point near k = (0.02, 0, 0.31). Spin–orbit coupling, which is left out, may narrow or close this gap. In our tests on 257 tellurides, pooled over methods from PBE and r²SCAN to hybrids and G₀W₀, it took 0.2 eV off the gap in the median, and up to 0.6. Here k is in the reciprocal axes of the conventional cell."]}, "run_times": {"this_calculation": ["VASP, OFR2 single point, 2 runs (10 atoms, 25 k-points, spin-polarised, light settings): 2.8 to 3.1 min each on 4 vCPUs (AMD EPYC).", "The learned potential PET-OMat, finite-difference Hessian to precondition DFT's relaxation, 4 runs (10 atoms): 7 to 10 s each on 4 vCPUs (AMD EPYC), summing to 35 s.", "VASP, OFR2 relaxation, 4 runs (10 atoms): from 4.1 min (25 k-points, 9 steps) to 12 min (40 k-points, 10 steps) on 16 vCPUs, summing to 33 min.", "VASP, OFR2 single point with band energies (10 atoms, 80 k-points, bands at 342 k-points): 6.9 min on 16 vCPUs (Intel Xeon).", "Together these used 11 vCPU-hours."]}}